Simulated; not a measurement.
{"formula": "MgCoNi", "space_group": "Amm2", "property": "magnetocrystalline anisotropy and orbital moments", "method": {"name": "r²SCAN with spin–orbit coupling, in the projected form, by second variation, summed by tetrahedra, without the spins' canting", "program": "dft", "known_error": "On 20 ferromagnetic metals in our tests, given their measured structures and orders, it had the measured easy direction for 16 and the anisotropy constant within a factor of two for 10, but another order can reverse its sign. r²SCAN has no unique form for spins that can tilt. On 60 random magnets with small cells, in the DFT code but with smearing, older PAW data and coarser k-meshes, the spin–orbit part in its multicollinear form, which we trust less, differed from the projected form's by a median of 21%, and had the other sign for 6."}, "notes": ["The anisotropy field is 2K/M, the magnetic hardness is √(K/μ₀M²), and the bound on the energy product is for a coercivity as large as that field.", "The anisotropy is for 0 K, and includes the dipolar energy. We haven't tested the orbital moments against measurements.", "An element's sites are numbered as they come in the structure.", "The remaining notes are on the crystal's structure and ground state.", "r²SCAN puts the magnetic metals Cr, Fe and Co too low in energy beside many of their compounds, so one that has been made can seem unstable, most of all where that element is among its competing phases.", "r²SCAN can give a metal moments that are too large, or that the real one lacks, and can choose the wrong order."], "structure": {"cell": {"a": 7.687, "b": 4.777, "c": 8.511}, "sites": [["Mg", "4c", 0.1888, 0, 0], ["Mg", "4c", 0.3156, 0, 0.3333], ["Co", "4c", 0.2465, 0, 0.6709], ["Co", "4d", 0, 0.2419, 0.2461], ["Ni", "2a", 0, 0, 0.491], ["Ni", "2b", 0.5, 0, 0.8375], ["Ni", "4e", 0.5, 0.2466, 0.0827]], "relaxed_in": "r²SCAN", "starting_structure": "a calculated one from the Materials Project"}, "values": {"anisotropy_constant_MJ_per_m3": 0.9, "anisotropy_energy_meV_per_magnetic_atom": 0.22, "easy_axis": "c", "direction_is_clear_of_the_k_point_error": true, "anisotropy_field_T": 3.7, "magnetic_hardness_parameter": 1.75, "bound_on_the_energy_product_kJ_per_m3": 73, "spin_magnetisation_T": 0.61, "orbital_moments_μB": {"spins along c": {"Co1": 0.082, "Co2": 0.09, "Ni1": 0.042, "Ni2": 0.032, "Ni3": 0.031}, "spins along a": {"Co1": 0.092, "Co2": 0.074, "Ni1": 0.035, "Ni2": 0.026, "Ni3": 0.03}}}, "ground_state": {"method": "r²SCAN", "program": "dft", "energy_above_hull_meV_per_atom": 27, "magnetic_order": "ferromagnetic"}, "notes_on_the_results": {"notes": ["Spin–orbit coupling is added to the collinear state by second variation. In r²SCAN the spin moments within atomic spheres are Mg1 −0.07, Mg2 −0.05, Co1 1.88, Co2 1.80, Ni1 0.50, Ni2 0.46, Ni3 0.47 μB. The magnetic atoms are taken to be those of Co1 and Co2.", "The easiest direction is c. Spins along a cost 0.219 meV per magnetic atom more, and along b, the hardest, 0.222. The barrier between the first two is K = 0.90 MJ/m³, to within about 0.04 from the k-points and how they are summed.", "In meV per magnetic atom, the energy along a less that along c is made of +0.241 from spin–orbit coupling in second variation with smearing, −0.005 from removing the smearing and −0.018 from the dipolar fields between the atoms (without a sample's shape). Half the change in each element's spin–orbit energy is Mg +0.000, Co +0.155, Ni +0.085. That splits what two elements cause together equally between them, and would add up to the first part if second order were exact.", "Orbital moments are means over a site's atoms, projected on orthogonalised (Löwdin) atomic orbitals, in second variation, and positive where parallel to the atom's spin.", "The dipolar part is summed over the spin density of the run without spin–orbit coupling. It leaves out each atom's field on itself, taking an atom to be all the points that lie nearest to it.", "In its projected form, r²SCAN sees the spin density only along the direction that is being tested, so a tilt of the spins away from that direction has no exchange field. Symmetry lets the spins cant when they lie along some of these directions. The projected form leaves out the energy of that canting, which can exceed the whole anisotropy, and reverse its sign.", "The finest k-mesh has 6,912 points. The directions' energies are summed on it by tetrahedra, which have no smearing but converge more slowly with the k-mesh. The density, the spin and orbital moments and the elements' shares have a Gaussian smearing of 0.1 eV. The PAW data and the cutoff, of 561 eV, are the defaults of the DFT code."]}, "run_times": {"this_property": ["r²SCAN single point (12 atoms, 256 k-points, spin-polarised): 84 s on 8 vCPUs (Intel Xeon).", "NumPy and SciPy, dipolar sum over the spin density: 10 s on 8 vCPUs (Intel Xeon).", "r²SCAN single point with force-theorem magnetic anisotropy, continued from the converged state, 2 runs (12 atoms, 256 k-points, spin-polarised): 11 min (2,048-point k-mesh for the non-self-consistent bands) and 27 min (6,912-point k-mesh for the non-self-consistent bands) on 8 vCPUs (Intel Xeon).", "Together these used 5.2 vCPU-hours."]}}